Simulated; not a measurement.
{"formula": "YNi2As2", "space_group": "I4/mmm", "property": "relaxed structure and formation energy", "method": {"name": "r²SCAN", "program": "dft", "known_error": "On compounds other than oxides and halides in our tests, it missed measured formation enthalpies by 0.06 eV per atom and volumes by 1.6% on average. Its competing phases and elements may have used any of our builds. Put on one zero, their energies agreed within 0.13 meV per atom in nine of ten, but about one magnetic run in fifty ended in another state."}, "notes": ["A learned potential took the relaxation's first steps, and DFT finished it. No distortion of lower symmetry was looked for, except any that an order of spins or orbitals brings, so the crystal may be unstable against one.", "The hull is built from a list of measured and predicted phases of these elements, in the same method. Most of those were relaxed by a learned potential and then loosely by DFT, which in a few left the potential's cell as it was.", "In our tests the cohesive energies of 22 transition metals missed by 0.4 eV per atom on average, and a compound carries its elements' errors in proportion.", "The states at the Fermi level are averaged over about 0.1 eV.", "The formation energy is relative to hcp Y (ferromagnetic in r²SCAN, unlike the real metal; the moments lower that metal by about 40 meV per Y atom), ferromagnetic fcc Ni and black As (not its usual form)."], "structure": {"cell": {"a": 4.013, "c": 9.862}, "sites": [["Y", "2a", 0, 0, 0], ["Ni", "4d", 0, 0.5, 0.25], ["As", "4e", 0, 0, 0.3705]], "relaxed_in": "r²SCAN", "before_relaxation": {"source": "a calculated one from the Open Quantum Materials Database", "space_group": "I4/mmm", "cell": {"a": 4.034, "c": 9.943}, "sites": [["Y", "2a", 0, 0, 0], ["Ni", "4d", 0, 0.5, 0.25], ["As", "4e", 0, 0, 0.3708]]}}, "values": {"formation_energy_eV_per_atom": -0.823, "energy_above_hull_meV_per_atom": 69, "cohesive_energy_eV_per_atom": 4.66, "band_gap_eV": 0.0, "states_at_fermi_level_per_eV_per_atom": 0.33, "unenhanced_sommerfeld_coefficient_mJ_per_K2_per_mol_of_atoms": 0.78, "density_g_per_cm3": 7.45, "volume_Å3_per_atom": 15.88, "magnetic_order": "none", "dimensions_of_bonding": 3, "is_polar": false, "nearest_neighbours_Å": {"Ni–As": 2.33, "Y–As": 3.11}, "neighbours": {"Y": "8 As at 3.11 Å and 8 Ni at 3.18 Å [2 more As at 3.65 Å]", "Ni": "4 As at 2.33 Å, 4 Ni at 2.84 Å and 4 Y at 3.18 Å [NiAs₄ tetrahedron, angles 105 to 119°]", "As": "4 Ni at 2.33 Å, 1 As at 2.56 Å and 4 Y at 3.11 Å"}, "lowest_mixture_of_other_formulas": [{"formula": "Y6Ni20As13", "space_group": "P-6", "share_of_atoms": 0.47, "formation_energy_eV_per_atom": -0.731, "structure_is_by_analogy": true}, {"formula": "Ni11As8", "space_group": "P4_12_12", "share_of_atoms": 0.275, "formation_energy_eV_per_atom": -0.309, "structure_is_from": "the Materials Project"}, {"formula": "YAs", "space_group": "Fm-3m", "share_of_atoms": 0.255, "formation_energy_eV_per_atom": -1.816, "structure_is_from": "the Materials Project"}], "energy_above_that_mixture_meV_per_atom": 69}, "notes_on_the_results": {"notes": ["Through its 8 As, Y shares faces with 4 Y, edges with 4 Y and 8 Ni, and corners with 16 Ni. Through its 4 As, Ni shares edges with 4 Y and 4 Ni, and corners with 8 Y and 4 Ni (Ni–As–Ni 119°).", "Another structure of this formula, one built by analogy with a form of SmNi₂As₂, in space group P4/nmm, lies 22 meV per atom below the crystal. That structure has a formation energy of −0.846 eV per atom and 15.9 Å³ per atom, and is listed with 10 atoms in its primitive cell. On its own mesh of k-points, that structure's gap is zero in r²SCAN.", "The relaxed crystal is itself among the listed phases, one built by analogy with a form of GdNi₂As₂.", "No lower state came from starting with parallel spins."]}, "run_times": {"relaxation_and_ground_state": ["The learned potential PET-OMat, first guess at the structure, which DFT may not use (5 atoms): 8 s on 4 vCPUs (Intel Xeon).", "r²SCAN single point, 5 runs (5 atoms): from 7 s (400 k-points, light settings) to 10 s (400 k-points, spin-polarised, light settings) on 4 vCPUs, summing to 43 s.", "r²SCAN relaxation (5 atoms, 512 k-points, 5 steps): 21 s on 4 vCPUs (Intel Xeon).", "r²SCAN single point with band energies (5 atoms, 576 k-points, bands at 284 k-points): 22 s on 4 vCPUs (Intel Xeon).", "Together these used 6.3 vCPU-minutes."]}}